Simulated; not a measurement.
{"formula": "Sc2IrPt3Sn4", "space_group": "P-4m2", "property": "Mössbauer parameters", "of": {"nucleus": "119Sn"}, "method": {"name": "r²SCAN", "program": "dft", "known_error": "In our tests its isomer shifts missed 27 measured ones by 0.12 mm/s on average, and its splittings were typically a quarter off, and too large for tin(II)."}, "notes": ["The parameters are for atoms at rest. Velocities are for the γ ray of 23.87 keV. The splitting has the sign of eQVzz, for the excited level's tabulated quadrupole moment Q of −132 mb (Stone, IAEA, INDC(NDS)-0833, 2021). A site's number counts its element's sites in the structure's order.", "The isomer shift is against CaSnO₃ or SnO₂, from the density at the nucleus by a straight line that is fitted to the measured shifts of 27 sites. How well it ranks similar crystals hasn't been tested.", "Spin–orbit coupling is left out, which can move the gradients at and beside Pt, Ir and Sn. In our tests it moved some heavy elements' by next to nothing, and Bi's in Bi₂Se₃ by over half."], "caution": "The crystal's structure or ground state is in some doubt; see the notes after the results.", "values": {"sites": {"Sn1": {"isomer_shift_mm_per_s": 1.56, "quadrupole_splitting_mm_per_s": 0.5, "Vzz_1e21_V_per_m2": -6.04, "asymmetry": 0, "Vzz_axis": "along c"}, "Sn2": {"isomer_shift_mm_per_s": 1.56, "quadrupole_splitting_mm_per_s": 0.49, "Vzz_1e21_V_per_m2": -5.87, "asymmetry": 0, "Vzz_axis": "along c"}, "Sn3": {"isomer_shift_mm_per_s": 1.42, "quadrupole_splitting_mm_per_s": 0.74, "Vzz_1e21_V_per_m2": -8.33, "asymmetry": 0.7, "Vzz_axis": "along c (towards a neighbouring Pt)"}}, "mean_isomer_shift_mm_per_s": 1.49}, "structure": {"cell": {"a": 4.224, "c": 11.552}, "sites": [["Sc", "2g", 0, 0.5, 0.2136], ["Pt", "1a", 0, 0, 0], ["Pt", "2g", 0, 0.5, 0.6422], ["Ir", "1b", 0.5, 0.5, 0], ["Sn", "1c", 0.5, 0.5, 0.5], ["Sn", "1d", 0, 0, 0.5], ["Sn", "2g", 0, 0.5, 0.8613]], "relaxed_in": "r²SCAN", "starting_structure": "a guess, made by putting other elements into a known structure and scaling its cell"}, "ground_state": {"method": "r²SCAN", "program": "dft", "energy_above_hull_meV_per_atom": 278, "magnetic_order": "none"}, "notes_on_the_results": {"notes": ["By Löwdin's projections, Sn1's valence shell holds 1.35 s and 2.80 p electrons, of which the p orbital along the axis of Vzz holds 1.07 electrons, and the two across it 0.86 each on average; Sn2's valence shell holds 1.35 s and 2.81 p electrons, of which the p orbital along the axis of Vzz holds 1.07 electrons, and the two across it 0.87 each on average; Sn3's valence shell holds 1.39 s and 3.12 p electrons, of which the p orbital along the axis of Vzz holds 1.06 electrons, and the two across it 1.03 each on average. These counts move charge from anions to cations, so they compare only between sites with like neighbours, and to about 0.03 electron. In our tests such counts followed large changes of a gradient, but not always those of about 10%. In a few test crystals an s electron was worth about +3.6 mm/s of shift, and a p electron −0.4.", "The remaining notes are on the crystal's structure and ground state.", "The crystal's relaxation moved far from the starting structure."]}, "run_times": {"this_property": ["r²SCAN single point with electric field gradients, 2 runs (10 atoms): 17 s (968 k-points) and 27 s (1,960 k-points) on 16 vCPUs (AMD EPYC).", "r²SCAN single point (10 atoms, 432 k-points): 43 s on 4 vCPUs (AMD EPYC).", "Together these used 15 vCPU-minutes."]}}